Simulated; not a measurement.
{"series": "The antiphase boundary on (1 1 0), with a shift of 1/2[1 -1 1] in B2 RhAl, by biaxial strain", "what_changes": "the biaxial strain", "about": "These values are gathered from the members' own records, and the series may have further members that aren't given here. A pair of members is compared in the methods that have both. The methods disagree on it if two put it in opposite orders, each by more than any stated margin, and it's otherwise too close to tell if one is within that margin. Signs are counted likewise. A percentage is null where the mean size is within the margin. Agreement between methods doesn't show that they're right.", "quantities": [{"quantity": "the fault's energy, in mJ/m²", "methods_and_checks": [{"for": ["−2% of biaxial strain", "+2% of biaxial strain"], "about": "r²SCAN relaxed a member in the DFT code, with plane waves and PAW, and any other functional is a single point on that structure, scaled to its own volume but for HSE06 and TASK. The strain lies in the fault's plane, and the crystal is free along the normal. This method missed its check against measurements. On 15 faults in eight ordered metals the median error was 41% (57 mJ/m²), 13 were too high, seven of them twofold or more, and only 52 of 75 pairs were in the right order. The effect of strain or of carriers hasn't been checked against measurements."}, {"for": ["none"], "about": "r²SCAN relaxed a member in the DFT code, with plane waves and PAW, and any other functional is a single point on that structure, scaled to its own volume but for HSE06 and TASK. This method missed its check against measurements. On 15 faults in eight ordered metals the median error was 41% (57 mJ/m²), 13 were too high, seven of them twofold or more, and only 52 of 75 pairs were in the right order."}], "members": [{"member": "−2% of biaxial strain", "r2SCAN": 695.0, "PBEsol": 643.0, "RPBE": 552.0, "LDA": 645.0}, {"member": "none", "r2SCAN": 744.0, "PBEsol": 691.0, "RPBE": 592.0, "LDA": 698.0}, {"member": "+2% of biaxial strain", "r2SCAN": 784.0, "PBEsol": 736.0, "RPBE": 632.0, "LDA": 746.0}], "agreement": {"margin": 2.0, "all methods": {"on_each_member's_sign": {"agree": 3, "disagree": 0}, "on_each_pair's_order": {"agree": 3, "disagree": 0}}, "PBEsol against r2SCAN": {"on_each_member's_sign": {"agree": 3, "disagree": 0}, "on_each_pair's_order": {"agree": 3, "disagree": 0}, "mean_difference": -51.0, "mean_absolute_difference_as_percent_of_the_mean_size": 6.9, "mean_absolute_difference_in_changes_between_members_as_percent_of_their_mean_size": 5.6}, "RPBE against r2SCAN": {"on_each_member's_sign": {"agree": 3, "disagree": 0}, "on_each_pair's_order": {"agree": 3, "disagree": 0}, "mean_difference": -149.0, "mean_absolute_difference_as_percent_of_the_mean_size": 20.1, "mean_absolute_difference_in_changes_between_members_as_percent_of_their_mean_size": 10.1}, "LDA against r2SCAN": {"on_each_member's_sign": {"agree": 3, "disagree": 0}, "on_each_pair's_order": {"agree": 3, "disagree": 0}, "mean_difference": -44.7, "mean_absolute_difference_as_percent_of_the_mean_size": 6.0, "mean_absolute_difference_in_changes_between_members_as_percent_of_their_mean_size": 13.5}}}]}